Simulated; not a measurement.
{"formula": "Ag2Al2TeSe3", "space_group": "C2", "property": "relaxed structure and formation energy", "method": {"name": "r²SCAN+rVV10", "program": "dft", "known_error": "On compounds with a large volume per atom in our tests, it missed measured formation enthalpies by 0.06 eV per atom and volumes by 1.7% on average. Its competing phases and elements may have used any of our builds. Put on one zero, their energies agreed within 0.13 meV per atom in nine of ten, but about one magnetic run in fifty ended in another state."}, "notes": ["A learned potential took the relaxation's first steps, and DFT finished it. No distortion of lower symmetry was looked for, except any that an order of spins or orbitals brings, so the crystal may be unstable against one.", "The values with spin–orbit coupling rest on a further run, with no atom moved. All the others leave it out.", "The hull is built from a list of measured and predicted phases of these elements, in the same method. Most of those were relaxed by a learned potential and then loosely by DFT, which in a few left the potential's cell as it was.", "In our tests the cohesive energies of 22 transition metals missed by 0.4 eV per atom on average, and a compound carries its elements' errors in proportion.", "A label such as Se1 counts that element's sites, in the structure's order.", "The formation energy is relative to fcc Ag, fcc Al, trigonal Te and trigonal Se.", "Our list of phases has no other structure of this formula, so none was compared.", "r²SCAN+rVV10 puts Cu's and Ag's filled d levels too high, so such a compound's gap is typically 0.6 to 1.1 eV too narrow, and can close."], "values": {"formation_energy_eV_per_atom": -0.624, "energy_above_hull_meV_per_atom": 29, "cohesive_energy_eV_per_atom": 3.68, "band_gap_eV": 1.68, "gap_is_direct": true, "least_direct_gap_eV": 1.68, "density_g_per_cm3": 5.13, "volume_Å3_per_atom": 25.67, "magnetic_order": "none", "formation_energy_with_spin_orbit_eV_per_atom": -0.619, "band_gap_with_spin_orbit_eV": 1.62, "least_direct_gap_with_spin_orbit_eV": 1.62, "dimensions_of_bonding": 3, "is_polar": true, "nearest_neighbours_Å": {"Al–Se": 2.4, "Al–Te": 2.6, "Ag–Se": 2.64}, "neighbours": {"Ag": "3 Se (1 at 2.64 and 2 at 2.67 Å) and 1 Te at 2.76 Å [AgSe₃Te tetrahedron, angles 101 to 121°]", "Al": "3 Se at 2.40 Å and 1 Te at 2.60 Å [AlSe₃Te tetrahedron]", "Te": "2 Al at 2.60 Å and 2 Ag at 2.76 Å", "Se1": "2 Al at 2.40 Å (116° apart) and 2 Ag at 2.64 Å", "Se2": "2 Al at 2.40 Å (115° apart) and 2 Ag at 2.67 Å"}, "shortest_distances_of_other_pairs_Å": {"Ag–Ag": 3.98}, "lowest_mixture_of_other_formulas": [{"formula": "Al2Se3", "space_group": "Pnma", "share_of_atoms": 0.625, "formation_energy_eV_per_atom": -0.996, "structure_is_by_analogy": true}, {"formula": "Ag2Te", "space_group": "P2_1/c", "share_of_atoms": 0.375, "formation_energy_eV_per_atom": -0.081, "structure_is_from": "the Materials Project"}], "energy_above_that_mixture_meV_per_atom": 29}, "structure": {"cell": {"a": 12.573, "b": 6.013, "c": 6.137, "beta": 117.71}, "sites": [["Ag", "4c", 0.133, 0, 0.873], ["Al", "4c", 0.129, 0.5251, 0.3892], ["Te", "2a", 0, 0.2886, 0], ["Se", "2b", 0, 0.7369, 0.5], ["Se", "4c", 0.2495, 0.2697, 0.7107]], "relaxed_in": "r²SCAN+rVV10", "before_relaxation": {"source": "a calculated one from the Open Quantum Materials Database", "space_group": "C2", "cell": {"a": 12.704, "b": 6.093, "c": 6.162, "beta": 117.81}, "sites": [["Ag", "4c", 0.1298, 0, 0.871], ["Al", "4c", 0.1301, 0.5216, 0.3916], ["Te", "2a", 0, 0.2881, 0], ["Se", "2b", 0, 0.7327, 0.5], ["Se", "4c", 0.2499, 0.2651, 0.7135]]}}, "notes_on_the_results": {"notes": ["Through its 1 Te and 3 Se, Ag shares corners with 4 Ag (Ag–Se/Te–Ag 97 to 106°) and 8 Al. Through its 1 Te and 3 Se, Al shares corners with 8 Ag and 4 Al (Al–Se/Te–Al 114 to 116°).", "The Al₂Se₃ in the mixture lies 5 meV per atom below a measured form, which is in space group Cc (COD 2310488).", "No moments survive from a start with parallel spins.", "The band gap is direct, at Γ."]}, "run_times": {"relaxation_and_ground_state": ["The learned potential PET-MAD, first guess at the structure, which DFT may not use (8 atoms): 11 s on 4 vCPUs (AMD EPYC).", "r²SCAN+rVV10 single point, 3 runs (8 atoms): from 8 s (32 k-points) to 18 s (200 k-points) on 4 vCPUs (AMD EPYC), summing to 39 s.", "r²SCAN+rVV10 relaxation (8 atoms, 48 k-points, 5 steps): 17 s on 4 vCPUs (AMD EPYC).", "r²SCAN+rVV10 single point with band energies (8 atoms, 50 k-points, bands at 106 k-points): 10 s on 16 vCPUs (AMD EPYC).", "r²SCAN+rVV10 single point with band energies (8 atoms, 50 k-points, bands at 5 k-points): 10 s on 4 vCPUs (AMD EPYC).", "r²SCAN+rVV10+SOC single point with band energies (8 atoms, 32 k-points, bands at 11 k-points): 9 s on 16 vCPUs (AMD EPYC).", "Together these used 10 vCPU-minutes."]}}